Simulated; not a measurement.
{"formula": "MgNbO3F", "space_group": "C2/m", "property": "refractive index and optical absorption", "method": {"name": "r²SCAN by independent particles, moved to HSE06's gap, without excitons, local fields, phonons or spin–orbit coupling", "program": "dft", "known_error": "In our tests on 54 crystals with direct gaps over 1.2 eV, it missed the refractive index measured below the gap by 3% on average, while Abbe numbers were about a quarter too high, and absorption near the edge was often only half the measured."}, "notes": ["The onsets share the error of HSE06's gap. In our tests on 35 oxides of early transition metals to which it gave over 4 eV, HSE06's gap was always wider than the measured one, mostly an edge of absorption, by 1.0 eV on average.", "Coordinates of k are in the reciprocal axes of the conventional cell.", "The remaining notes are on the crystal's structure and ground state.", "In a wide-gap oxide of Ti, V, Nb, Ta, Mo or W, the gap in r²SCAN is typically 0 to 15% below the measured edge of absorption, by our tests."], "structure": {"cell": {"a": 12.917, "b": 3.803, "c": 6.692, "beta": 106.01}, "sites": [["Mg", "4i", 0.0975, 0, 0.1972], ["Nb", "4i", 0.1844, 0, 0.7802], ["O", "4i", 0.063, 0, 0.8691], ["O", "4i", 0.1375, 0, 0.5074], ["O", "4i", 0.2661, 0, 0.1528], ["F", "4i", 0.3601, 0, 0.7989]], "relaxed_in": "r²SCAN", "starting_structure": "a calculated one from the Open Quantum Materials Database"}, "values": {"refractive_index_at_long_wavelengths": 1.81, "electronic_permittivity": 3.29, "refractive_index_at_589_nm": 1.84, "refractive_index_at_589_nm_by_polarisation": {"nearly perpendicular to the bc plane": 1.79, "along b": 1.8, "at 6° from c": 1.94}, "birefringence_at_long_wavelengths": 0.142, "birefringence_at_589_nm": 0.153, "abbe_number": 39, "onset_of_direct_absorption_at_1_per_μm_eV": 6.09, "onset_above_band_gap_eV": 0.06, "onset_of_direct_absorption_at_10_per_μm_eV": 6.29, "direct_absorption_at_589_nm_per_μm": 0, "efficiency_of_an_ideal_solar_cell_0.5_μm_thick_by_direct_absorption_percent": 0.0}, "ground_state": {"method": "r²SCAN", "program": "dft", "energy_above_hull_meV_per_atom": 49, "magnetic_order": "none"}, "notes_on_the_results": {"notes": ["Every transition is moved up by 1.15 eV, which makes the least direct gap 6.08 eV, as in HSE06. The band gap in HSE06 is 6.03 eV, and without phonons nothing is absorbed between the two.", "The transition across r²SCAN's least direct gap, at a point near k = (0.98, 0.42, −0.03), is weak: its Kane energy 2|p|²/m is 0.16 eV, as a mean over polarisations. The first transition at that point whose mean Kane energy is 1 eV or more lies 0.86 eV higher.", "Some polarisation reaches 1 per μm at 6.08 eV, and at 6.25 eV all of them do, a spread of 0.17 eV. The first polarisation lies along b and the last at 26° from c, 90° apart.", "Up to 13 eV, the mean ε₂, smoothed by 0.1 eV, has peaks of 6.4 at 7.2 eV and 5.2 at 10.4 eV.", "The remaining notes are on the crystal's structure and ground state.", "The crystal's relaxation began in space group P-1 with 12 atoms in the primitive cell, and ended within 0.03 Å of the higher symmetry of space group C2/m."]}, "run_times": {"this_property": ["HSE06 single point with band energies (12 atoms, 45 k-points, bands at 11 k-points): 20 s on 16 vCPUs (AMD EPYC).", "r²SCAN single point with independent-particle optics, 2 runs (12 atoms, 120 k-points): 19 s (1 k-point for the optics, 33 empty bands) and 15 min (46 empty bands, k·p interpolation between the k-points) on 4 vCPUs (AMD EPYC).", "Together these used 65 vCPU-minutes."]}}